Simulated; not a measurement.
{"formula": "La3Co4Ga4", "space_group": "I-43m", "property": "magnetocrystalline anisotropy and orbital moments", "method": {"name": "r²SCAN with spin–orbit coupling, in the projected form, by second variation, summed by tetrahedra, without the spins' canting", "program": "dft", "known_error": "On 20 ferromagnetic metals in our tests, given their measured structures and orders, it had the measured easy direction for 16 and the anisotropy constant within a factor of two for 10, but another order can reverse its sign. r²SCAN has no unique form for spins that can tilt. On 60 random magnets with small cells, in the DFT code but with smearing, older PAW data and coarser k-meshes, the spin–orbit part in its multicollinear form, which we trust less, differed from the projected form's by a median of 21%, and had the other sign for 6."}, "notes": ["The anisotropy is for 0 K, and includes the dipolar energy. We haven't tested the orbital moments against measurements.", "The remaining notes are on the crystal's structure and ground state.", "r²SCAN puts the magnetic metals Cr, Fe and Co too low in energy beside many of their compounds, so one that has been made can seem unstable, most of all where that element is among its competing phases.", "r²SCAN can give a metal moments that are too large, or that the real one lacks, and can choose the wrong order."], "caution": "The crystal's structure or ground state is in some doubt; see the notes after the results.", "values": {"anisotropy_constant_MJ_per_m3": 0.11, "anisotropy_energy_meV_per_magnetic_atom": 0.035, "easy_axis": "[1 0 −1]", "hard_axis": "b", "direction_is_clear_of_the_k_point_error": true, "orbital_moments_μB": {"spins along [1 0 −1]": {"La": -0.001, "Co": 0.079}, "spins along [101]": {"La": 0.004, "Co": 0.08}}}, "structure": {"cell": {"a": 7.493}, "sites": [["La", "6b", 0, 0.5, 0.5], ["Co", "8c", 0.118, 0.118, 0.118], ["Ga", "8c", 0.3015, 0.3015, 0.3015]], "relaxed_in": "r²SCAN", "starting_structure": "a calculated one from the Alexandria database"}, "ground_state": {"method": "r²SCAN", "program": "dft", "energy_above_hull_meV_per_atom": 81, "magnetic_order": "antiferromagnetic"}, "notes_on_the_results": {"notes": ["In the calculated order, spins are opposed in 2/3 of the Co–Co pairs at 2.50 Å. The real crystal's pattern can be another.", "Spin–orbit coupling is added to the collinear state by second variation. In r²SCAN the spin moments within atomic spheres are Co ±1.31 and ±1.26 μB.", "The easiest direction is [1 0 −1]. Spins along [101] cost 0.0353 meV per magnetic atom more, and along b, the hardest, 0.2073. The barrier between the first two is K = 0.108 MJ/m³, to within about 0.016 from the k-points and how they are summed. The order has less symmetry than the crystal, and this is for the domain whose spins are reversed by the shortest step along [111] and kept by that along [1 1 −1].", "In meV per magnetic atom, the energy along [101] less that along [1 0 −1] is made of +0.0318 from spin–orbit coupling in second variation with smearing, +0.0040 from removing the smearing and −0.0005 from the dipolar fields between the atoms (without a sample's shape). Half the change in each element's spin–orbit energy is La −0.0110, Co +0.0234, Ga +0.0145. That splits what two elements cause together equally between them, and would add up to the first part if second order were exact.", "Orbital moments are means over a site's atoms, projected on orthogonalised (Löwdin) atomic orbitals, in second variation, and positive where parallel to the atom's spin.", "The dipolar part is summed over the spin density of the run without spin–orbit coupling. It leaves out each atom's field on itself, taking an atom to be all the points that lie nearest to it. With touching spheres as the atoms, it would be −0.0008 meV per magnetic atom, in place of −0.0005.", "In its projected form, r²SCAN sees the spin density only along the direction that is being tested, so a tilt of the spins away from that direction has no exchange field. Symmetry lets the spins cant when they lie along some of these directions. The projected form leaves out the energy of that canting, which can exceed the whole anisotropy, and reverse its sign.", "The finest k-mesh has 864 points. The directions' energies are summed on it by tetrahedra, which have no smearing but converge more slowly with the k-mesh. The density, the spin and orbital moments and the elements' shares have a Gaussian smearing of 0.1 eV. The PAW data and the cutoff, of 561 eV, are the defaults of the DFT code.", "The remaining notes are on the crystal's structure and ground state.", "In its magnetic order, a distortion strains the crystal by up to 1.5% and shifts atoms by up to 0.06 Å, which is averaged out in the structure that is given."]}, "run_times": {"this_property": ["r²SCAN single point (22 atoms, 108 k-points, spin-polarised): 57 s on 8 vCPUs (Intel Xeon).", "NumPy and SciPy, dipolar sum over the spin density: 8 s on 8 vCPUs (Intel Xeon).", "r²SCAN single point with force-theorem magnetic anisotropy, continued from the converged state (22 atoms, 108 k-points, 864-point k-mesh for the non-self-consistent bands, spin-polarised): 14 min on 8 vCPUs (Intel Xeon).", "Together these used 2.0 vCPU-hours."]}}